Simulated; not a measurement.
{"material": "amorphous Ni₅₄Pt₂₈Al₁₈", "nominal_atomic_percent": {"Al": 18.0, "Ni": 54.0, "Pt": 28.0}, "how_its_cells_were_made": "The learned potential PET-MAD-S 1.6 cooled 6 melts of about 100 atoms (starting temperature 1800 to 2200 K) at 19 to 200 K/ps, with its pressure corrected to DFT's, to 45% of their starting temperature, and then to 300 K in a few ps. VASP, in r²SCAN at one k-point, without spin, then relaxed each glass's atoms and volume at 0 K. So fast a quench leaves more disorder than a real glass has, and the composition may really crystallise or unmix.", "cell": "Number 5 of 6. One cell's values scatter about the glass's.", "atoms_in_the_cell": {"Al": 18, "Ni": 54, "Pt": 28}, "structure": {"method": "A learned potential's quench, relaxed in r²SCAN by VASP.", "cubic_cell_side_angstrom": 10.8, "positions_angstrom": {"Al": [[5.68, 7.56, 9.41], [9.64, 5.18, 7.88], [10.5, 5.14, 1.86], [8.38, 0.56, 3.5], [1.49, 4.82, 10.15], [2.57, 7.85, 1.51], [5.14, 6.16, 1.01], [1.18, 3.39, 5.53], [9.04, 10.68, 0.27], [4.5, 1.53, 2.67], [9.13, 7.62, 0.26], [6.07, 10.71, 0.5], [9.28, 7.0, 4.7], [5.4, 4.04, 7.14], [7.42, 4.46, 2.43], [0.23, 9.97, 3.84], [7.61, 3.22, 5.13], [4.09, 5.7, 4.0]], "Ni": [[8.53, 6.55, 2.42], [2.93, 3.49, 3.82], [3.47, 4.44, 8.57], [5.07, 8.28, 5.39], [2.55, 9.57, 5.85], [0.74, 3.24, 3.07], [0.33, 6.64, 8.78], [6.2, 3.67, 0.17], [7.5, 2.63, 7.63], [2.37, 6.29, 7.75], [3.6, 8.41, 7.86], [4.49, 10.61, 6.69], [2.41, 8.9, 3.64], [1.42, 5.46, 4.13], [0.46, 5.87, 6.23], [0.7, 6.95, 0.25], [0.63, 1.75, 7.69], [0.56, 8.12, 5.24], [1.79, 0.94, 5.8], [6.26, 1.39, 4.34], [7.49, 5.12, 6.82], [5.6, 5.22, 9.36], [5.35, 2.53, 8.91], [6.62, 10.09, 5.49], [5.68, 1.83, 6.48], [9.19, 0.75, 8.28], [7.43, 5.81, 0.27], [1.14, 4.13, 7.87], [1.24, 8.41, 7.55], [8.31, 9.53, 7.31], [6.0, 8.9, 7.52], [2.53, 2.73, 1.51], [8.26, 0.93, 5.99], [3.77, 10.12, 1.94], [7.14, 8.05, 3.9], [2.17, 2.48, 9.65], [3.16, 4.66, 6.06], [8.91, 9.34, 5.04], [4.32, 10.26, 4.31], [0.31, 9.28, 0.92], [9.21, 2.76, 2.64], [6.84, 8.04, 1.26], [9.81, 2.94, 9.16], [3.86, 4.09, 10.79], [8.54, 3.53, 0.52], [2.17, 0.46, 0.72], [9.78, 5.28, 10.31], [7.73, 4.28, 9.18], [9.77, 7.67, 6.97], [5.18, 3.53, 4.81], [6.66, 0.37, 7.94], [4.62, 8.59, 0.44], [7.4, 7.51, 6.21], [3.86, 1.62, 5.01]], "Pt": [[0.35, 7.45, 2.77], [10.16, 8.98, 9.24], [9.68, 3.17, 6.61], [10.59, 0.77, 1.94], [6.32, 10.11, 2.8], [2.82, 7.13, 5.51], [2.36, 5.33, 1.79], [2.33, 10.75, 8.11], [8.07, 6.88, 8.76], [0.34, 0.62, 9.94], [7.56, 1.62, 10.01], [6.67, 5.64, 4.49], [8.97, 9.15, 2.39], [9.6, 4.66, 4.25], [4.69, 10.22, 9.3], [3.37, 6.61, 10.06], [2.17, 0.79, 3.3], [4.31, 1.6, 0.17], [6.89, 1.92, 1.9], [2.19, 9.04, 10.12], [7.42, 9.4, 9.72], [4.93, 4.06, 2.32], [0.19, 3.06, 0.53], [10.66, 10.3, 6.56], [10.41, 1.53, 4.58], [3.23, 2.37, 7.29], [5.09, 6.44, 7.11], [4.75, 7.82, 2.9]]}}, "density": {"method": "The volume that VASP's r²SCAN gave after the learned potential's quench.", "known_error": "Against 31 measured amorphous metals it was 3% high on average, and its root-mean-square error in a change was 9%.", "g_per_cm3": 12.0}, "resistivity": {"method": "Calculated by the Kubo–Greenwood formula, in r²SCAN without spin, by our plane-wave PAW DFT code, at 500 eV on a shifted 3×3×3 mesh. The formula's delta function is broadened to a half-width of 0.1 eV at 1/e of its height. The conductivity is averaged over the axes. The structure is VASP's relaxed one, with no thermal motion, so the temperature enters only by the Fermi function. Spin–orbit coupling, localisation beyond the cell, and a real sample's impurities, voids and surfaces are left out.", "known_error": "It narrowly missed our bar on 93 measured amorphous metals with under 40% of Mn, Fe and Co. It was about 10% low on average, and the root-mean-square error of the logarithm was 26% (32% among films), against 53% for one constant. By a split made afterwards, the 71 that are based on transition metals give 21% against 28%, with 83% of clearly different pairs in the right order, where our bar is 85%. All ten that measure over 300 µΩ cm came out at 0.4 to 0.7 of that. Only one of the 93 held nitrogen, and none was a boride or phosphide of an early transition metal.", "cautions": ["Some of these results are doubtful; see the notes after them."], "at_300_k_microohm_cm": 95.5, "at_other_broadenings_microohm_cm": {"0.05 eV": 89.5, "0.2 eV": 105.0, "0.4 eV": 118.0}, "notes_on_the_results": {"cautions": ["In this cell, the program found no broadening at which the conductivity is level at 300 K.", "Among the 16 checked alloys that were calculated at under 100 µΩ cm, one constant did nearly as well as this method (27% against 24%), and so good a conductor can need a larger cell."]}}, "density_of_states": {"method": "Our sums over the same levels, in r²SCAN without spin, by our plane-wave PAW DFT code, each broadened by exp(−x²/s²) with s = 0.15 eV, and counting both spins.", "known_error": "It wasn't checked against measurements. A measured Sommerfeld coefficient is larger than the bare one, by the electrons' coupling to vibrations and spins.", "at_the_fermi_level_per_ev_and_atom": 1.2}, "run_times": ["r²SCAN ground state and Kubo–Greenwood sums in our DFT code (100 atoms): 208 s on 16 vCPUs (AMD EPYC)."]}